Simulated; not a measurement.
{"formula": "YNi6Si6", "space_group": "P-4b2", "property": "surface energy and work function", "of": {"face": "(1 0 1)", "terminations": ["2 Y, with Ni3Si3 at 0.29 Å beneath it as cut", "NiSi2, with Ni2Si at 0.17 Å beneath it as cut"]}, "method": {"name": "r²SCAN on a slab", "program": "dft", "known_error": "In our r²SCAN tests, work functions were 0.2 eV too low on average and up to 0.7 (37 faces of 16 crystals), and five elements' mean surface energies within 21% of measurement; compounds' are untested."}, "notes": ["The slab has no spin, so any moment that Ni would take up at the face is left out.", "The surface stress is rough: in our test on one face of a metal, it went from 0.8 to 1.9 N/m with the mesh and the thickness.", "The cut breaks 27.0 Ni–Si (2.26 to 2.72 Å), 11.6 Y–Ni (3.07 to 3.26 Å), 11.6 Y–Si (3.04 to 3.30 Å), 7.7 Ni–Ni (2.49 to 2.58 Å) and 7.7 Si–Si (2.39 to 2.59 Å) bonds per nm², for the two new faces together.", "The slab's two sides differ, so its energy and stress are their means, and any pair of numbers is in the order of the terminations.", "The slab is bare and stoichiometric. A learned potential (PET-OMat) chose its cut and starting positions, from which r²SCAN relaxed it, with its middle held. A reconstruction may have been missed, and no other thickness was tried."], "caution": "The crystal's structure or ground state is in some doubt; see the notes after the results.", "structure": {"cell": {"a": 7.674, "c": 11.092}, "sites": [["Y", "2c", 0, 0.5, 0], ["Y", "2d", 0, 0.5, 0.5], ["Ni", "8i", 0.0571, 0.3107, 0.249], ["Ni", "8i", 0.1246, 0.8647, 0.9266], ["Ni", "8i", 0.158, 0.1773, 0.6237], ["Si", "8i", 0.0694, 0.7119, 0.7491], ["Si", "8i", 0.1093, 0.1372, 0.4209], ["Si", "8i", 0.1573, 0.8313, 0.1311]], "relaxed_in": "r²SCAN", "starting_structure": "a calculated one from the Materials Cloud three-dimensional crystals database, as copied in the data set Massive Atomic Diversity", "slab": {"atoms": 104, "thickness_A": 12.6, "surface_cell": {"a": 7.67, "b": 13.49, "gamma": 90.0}}}, "values": {"mean_surface_energy_J_per_m2": 1.92, "work_function_eV": [3.74, 4.77], "mean_tensile_surface_stress_averaged_over_directions_N_per_m": 0.9, "outer_atoms_move_out_from_slab_middle_A": [{"Y": -0.3}, {"Si": {"least": -0.24, "greatest": 0.01}, "Ni": -0.34}]}, "ground_state": {"method": "r²SCAN", "program": "dft", "energy_above_hull_meV_per_atom": 0, "magnetic_order": "none"}, "notes_on_the_results": {"notes": ["Another cut of this face gives 1.89 J/m², as the mean of its two sides.", "The remaining notes are on the crystal's structure and ground state.", "Learned potentials relaxed some other structures of this formula and put them higher, and DFT didn't calculate them, so one may still be lower."]}, "run_times": {"this_property": ["The learned potential PET-OMat, first guess at the structure, which DFT may not use (52 atoms): 11 s on 4 vCPUs (AMD EPYC).", "The learned potential PET-OMat, screening and relaxations of candidate slabs, 4 runs: from 1.7 min (at most 112 atoms, 1 face) to 8.7 min (at most 181 atoms, 5 faces) on 16 vCPUs (AMD EPYC), summing to 19 min.", "r²SCAN relaxation in a fixed cell, 6 runs (cell with vacuum): from 2.0 min (52 atoms, 25 k-points, 4 steps) to 9.3 min (104 atoms, 20 k-points, 5 steps) on 16 vCPUs, summing to 27 min.", "r²SCAN single point, 9 runs: from 49 s (52 atoms, 64 k-points, cell with vacuum) to 10 min (104 atoms, 40 k-points, cell with vacuum) on 16 vCPUs, summing to 45 min.", "Together these used 24 vCPU-hours.", "These runs were for 6 cuts of its faces together."]}}